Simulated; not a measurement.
{"formula": "Y2V2O7", "space_group": "Fd-3m", "property": "surface energy and band edges", "of": {"face": "(1 1 1)", "terminations": ["3 O, with O at 0.26 Å beneath it as cut", "3 O, with YV3 at 0.46 Å beneath it as cut"]}, "method": {"name": "r²SCAN on a slab", "program": "dft"}, "notes": ["The cut breaks 9.2 Y–O (2.16 to 2.46 Å) and 6.9 V–O (1.94 Å) bonds per nm², for the two new faces together.", "The slab's two sides differ, so its energy and stress are their means, and any pair of numbers is in the order of the terminations.", "The slab is bare and stoichiometric. A learned potential (PET-OMat) chose its cut.", "The remaining notes are on the crystal's structure and ground state.", "r²SCAN can choose the wrong magnetic order, or give one to a crystal that really has none."], "caution": "Some of these results are doubtful; see the notes after them.", "structure": {"origin_choice": 2, "cell": {"a": 9.996}, "sites": [["Y", "16c", 0, 0, 0], ["V", "16d", 0.5, 0.5, 0.5], ["O", "8a", 0.125, 0.125, 0.125], ["O", "48f", 0.4204, 0.125, 0.125]], "relaxed_in": "r²SCAN", "starting_structure": "a calculated one from the Materials Project", "slab": {"atoms": 132, "thickness_A": 17.3, "surface_cell": {"a": 7.07, "b": 12.24, "gamma": 90.0}}}, "values": {"mean_surface_energy_J_per_m2": null, "ionisation_energy_eV": null, "electron_affinity_eV": null}, "ground_state": {"method": "r²SCAN", "program": "dft", "energy_above_hull_meV_per_atom": 51, "magnetic_order": "antiferromagnetic", "kind_of_order_is_decided_in_this_method": false}, "notes_on_the_results": {"notes": ["As cut, the slab seems to have an electric field inside, from a polar cut or from charge that passes between its sides, and it wasn't relaxed. Another termination of this face needn't have one. Such a field tilts a slab's levels, and makes its energy depend on its thickness. So its figures are unreliable, and none is given as a value.", "In r²SCAN+U (U = 1 eV on V) the crystal has a gap of 0.48 eV. Here it's relaxed and cut without the U, which our slabs keep only for closed shells, or for magnets with a clear gap. The slab's d or f electrons may still have settled in other orbitals than the crystal's, which isn't checked directly.", "The remaining notes are on the crystal's structure and ground state.", "Learned potentials relaxed some other structures of this formula and put them higher, and DFT didn't calculate them, so one may still be lower.", "The magnetic order is undecided, since the states that were compared may fill their orbitals differently.", "Without a U, the gap in r²SCAN of a compound with moments on an open d shell can be several times too narrow."], "on_the_method": {"known_error": "None applies, since it gives no value."}}, "run_times": {"this_property": ["The learned potential PET-OMat, first guess at the structure, which DFT may not use (44 atoms): 10 s on 4 vCPUs (AMD EPYC).", "The learned potential PET-OMat, screening and relaxations of candidate slabs, 7 runs: from 8 s (at most 96 atoms) to 8.4 min (at most 200 atoms, 3 faces) on 16 vCPUs, summing to 22 min.", "r²SCAN single point, with its SCF unconverged (132 atoms, 12 k-points, spin-polarised, cell with vacuum): 61 min on 16 vCPUs (AMD EPYC).", "r²SCAN single point, with its SCF unconverged, 6 runs (220 atoms, spin-polarised, cell with vacuum): from 2.2 h (9 k-points) to 5.6 h (8 k-points) on 32 vCPUs (AMD EPYC), summing to 20 h.", "r²SCAN single point, 3 runs (132 atoms, spin-polarised, cell with vacuum): from 64 min (40 k-points) to 2.3 h (12 k-points) on 32 vCPUs, summing to 5.7 h.", "r²SCAN single point, 7 runs (spin-polarised): from 3.1 min (44 atoms, 60 k-points) to 91 min (132 atoms, 8 k-points, cell with vacuum) on 16 vCPUs, summing to 2.9 h.", "r²SCAN relaxation in a fixed cell, with its SCF unconverged (88 atoms, 12 k-points, spin-polarised, cell with vacuum): 24 min on 16 vCPUs (Intel Xeon).", "r²SCAN relaxation in a fixed cell, 2 runs (spin-polarised, cell with vacuum): 3.2 h (88 atoms, 12 k-points, 7 steps) and 5.4 h (132 atoms, 24 k-points, 13 steps) on 32 vCPUs.", "r²SCAN relaxation in a fixed cell, 2 runs (132 atoms, spin-polarised, cell with vacuum): 5.5 h (12 k-points, 16 steps) and 7.4 h (8 k-points, 15 steps) on 16 vCPUs (AMD EPYC).", "r²SCAN single point with band energies, with its SCF unconverged (132 atoms, 48 k-points, bands at 14 k-points, spin-polarised, cell with vacuum): 3.2 h on 32 vCPUs (AMD EPYC).", "r²SCAN single point with band energies, out of memory (132 atoms, 48 k-points, bands at 14 k-points, spin-polarised, cell with vacuum): 17 s on 32 vCPUs (AMD EPYC).", "r²SCAN single point with band energies (132 atoms, 48 k-points, bands at 14 k-points, spin-polarised, cell with vacuum): 2.6 h on 32 vCPUs (AMD EPYC).", "r²SCAN single point with band energies, 2 runs (44 atoms, bands at 1 k-point, spin-polarised): 55 s (32 k-points) and 78 s (3×3×3 k-mesh) on 16 vCPUs (AMD EPYC).", "r²SCAN single point, out of memory, 3 runs (220 atoms, spin-polarised, cell with vacuum): from 2 s (9 k-points) to 4 s (8 k-points) on 32 vCPUs (AMD EPYC), summing to 10 s.", "r²SCAN relaxation in a fixed cell, unfinished (220 atoms, 8 k-points, spin-polarised, cell with vacuum): 20 h on 32 vCPUs (AMD EPYC).", "HSE06 single point with band energies (44 atoms, 3×3×3 k-mesh, bands at 1 k-point, spin-polarised): 3.5 min on 32 vCPUs (AMD EPYC).", "Together these used 2209 vCPU-hours.", "These runs were for 6 cuts of its faces together."]}}